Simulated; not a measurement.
{"formula": "Mg14FeSn", "space_group": "Amm2", "property": "orbital make-up of the electronic states", "method": {"name": "r²SCAN, with Löwdin's projections of the states", "program": "our DFT code", "known_error": "In our tests on 61 crystals, our DFT code and VASP agreed within 0.05 eV on a centre and 1 point on a share nine times in ten, but another choice of orbitals often changes a share by 10 to 60% of itself, and typically moves a centre by 0.1 eV, or by 0.3 for an early metal's d and 0.7 for a metal's p."}, "notes": ["Our DFT code projects the states on free atoms' orbitals, made orthogonal by Löwdin's method, and our own script averages over energy, so counts and shares are approximate.", "A shell's centre is the mean energy of the middle 80% of its filled states, over all its element's atoms, and its marks are the means around their 10% and 90% points. Its count includes its share of the bonds, so a formally empty shell has one too.", "Energies are from the Fermi level, and states are counted down to −12 eV, or −17 for Sn 5s and Sn 5p. A shell may have gaps between its marks, so its centre is a mean and needn't be a level. Weight in a distant band can pull a mark far out, and the centre too.", "Densities of states are of both spins, and are converged to about 5%, except beside narrow peaks and in dips. Those at the Fermi level are averaged over about 0.1 eV, so beside a steep edge they take in its tail.", "These states are calculated without spin–orbit coupling, which would split Sn 5p.", "The remaining notes are on the crystal's structure and ground state.", "r²SCAN puts the magnetic metals Cr, Fe and Co too low in energy beside many of their compounds, so one that has been made can seem unstable, most of all where that element is among its competing phases.", "r²SCAN can give a metal moments that are too large, or that the real one lacks, and can choose the wrong order."], "caution": "Some of these results are doubtful; see the notes after them.", "structure": {"cell": {"a": 10.142, "b": 6.311, "c": 10.823}, "sites": [["Mg", "2a", 0, 0, 0], ["Mg", "2a", 0, 0, 0.4996], ["Mg", "4c", 0.2475, 0, 0.6701], ["Mg", "4c", 0.2547, 0, 0.1655], ["Mg", "4d", 0, 0.2484, 0.2519], ["Mg", "4e", 0.5, 0.25, 0.746], ["Mg", "8f", 0.2608, 0.2434, 0.9205], ["Fe", "2b", 0.5, 0, 0.9938], ["Sn", "2b", 0.5, 0, 0.5008]], "relaxed_in": "r²SCAN", "starting_structure": "a calculated one from the Alexandria database"}, "values": {"filled_shells": {"Fe 3d": {"electrons_per_atom": 6.8, "centre_eV": -2.71, "lower_mark_eV": -3.8, "upper_mark_eV": -0.6}, "Sn 5s": {"electrons_per_atom": 1.8, "centre_eV": -7.63, "lower_mark_eV": -8.9, "upper_mark_eV": -2.8}, "Sn 5p": {"electrons_per_atom": 4.1, "centre_eV": -3.1, "lower_mark_eV": -5.4, "upper_mark_eV": -0.9}}, "states_at_the_fermi_level_per_eV_per_atom": 0.39, "mean_states_per_eV_per_atom_in_ranges_from_the_fermi_level": {"−1.5 to 0 eV": 0.42, "−0.3 to 0 eV": 0.4, "0 to 0.3 eV": 0.4, "0 to 1.5 eV": 0.48}, "shares_at_the_fermi_level_percent": {"Fe 3d": 13, "Sn 5p": 6, "Sn 5s": 1, "the rest": 80}, "states_at_the_fermi_level_per_eV_per_atom_of_its_element": {"Fe 3d": 0.8, "Sn 5s": 0.049, "Sn 5p": 0.38}}, "ground_state": {"method": "r²SCAN", "program": "our DFT code", "energy_above_hull_meV_per_atom": 100, "magnetic_order": "antiferromagnetic"}, "notes_on_the_results": {"notes": ["Within 1.5 eV of the Fermi level the density of states, per eV and atom and averaged over about 0.1 eV, is highest (0.54) at +1.00 eV. Within 1.5 eV of the Fermi level it is lowest (0.39) at the lower end of that range.", "The rest of the states lies in shells that aren't named, such as most elements' outer s, or in no orbital, as between the atoms. At the Fermi level it is so large that the named shells are a poor description. Most metals' empty p shells aren't projected on, so their neighbours' counts and shares take in part of that weight."]}, "run_times": {"this_property": ["Our DFT code, r²SCAN single point with density of states (32 atoms, 147 k-points, 576-point k-mesh for the density of states, spin-polarised): 12 min on 16 vCPUs (Intel Xeon)."]}}